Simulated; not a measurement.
{"material": "Pmmn CuTe(001) on Pnma Ru₄Si₃(001)", "family": "joints between two conductors", "design": {"substrate": "Ru4Si3", "film": "CuTe", "fit": 1}, "method": "One abrupt interface between two stoichiometric slabs in vacuum, at 0 K, with the film strained to the substrate. Indices are on the axes of each space group's standard setting. Each crystal was relaxed beforehand in r²SCAN+rVV10 in VASP. The learned potential PET-MAD ranked its faces and endings, and with D3 chose the arrangement, and but for magnetic metals and some other magnets set the film's thinning and inner displacements and each slab's far face, which DFT holds as they are. r²SCAN+rVV10 in our DFT code (PAW, 480 eV, dipole correction) relaxed up to 6 Å on each side of the interface, and the same atoms of each slab alone, for up to three pairs of endings. The values are those of the pair with the highest work of separation less the cost of its two cuts, which is the potential's less what the bare slabs gain in DFT.", "check_against_measurements": {"summary": "The works were compared with published values for 30 pairs. The 6 pairs of solid elements, whose values rest on estimated surface energies, were 0.27 J/m² off (root mean square), but the 24 of a metal on a carbide, nitride or boride, mostly measured as liquid drops and then raised by 28% (the median by which the solid metals' calculated surface energies exceed their liquids' measured surface tensions), were 1.3 J/m² too high on average, and their differences hardly beat predicting none (1.15 against 1.26 J/m²). The work functions of 41 faces, nearly all of elements, were 0.31 eV off, and 0.11 eV too low on average. Works between other compounds, and the distance, are unchecked. About a fifth of the library was added after this comparison: most of its magnets, ordered alloys and semimetals, every crystal of over 24 atoms, and those with Pr, Nd or a noble gas.", "properties": {"work of separation": {"bar": "missed, with an error in a change of 1.18 J/m², against a bar of 0.45 and 1.44 for predicting no change", "least_change_taken_as_resolved": "1.45 J/m²"}, "contact potential": {"bar": "missed, with an error in a change of 0.41 eV, against a bar of 0.30 and 0.82 for predicting no change", "least_change_taken_as_resolved": "0.45 eV"}}}, "warnings": ["Only those faces of Ru₄Si₃ that have small cells were tried, so it may have one of lower energy.", "Nothing tests how far the two crystals would react in time, or whether this interface could be grown. Other faces, endings or oxygen contents can give very different values."], "caution": "Some of these results are doubtful; see the notes after them.", "substrate": {"formula": "Ru4Si3", "space_group": "Pnma", "lattice_lengths_A": [5.172, 4.007, 17.111], "face": "(001)", "cells_in_the_ending": 1, "outer_planes_before_relaxing": "RuSi, Ru at 1.0 Å, Si at 1.5 Å, Ru at 2.3 Å", "on_the_relaxed_bare_face": "each element's outermost atom lies at a depth of 0.0 Å for Si and 0.1 Å for Ru", "bare_work_function_eV": 4.57}, "film": {"formula": "CuTe", "space_group": "Pmmn", "lattice_lengths_A": [3.195, 3.984, 7.101], "face": "(001)", "cells_in_the_ending": 1, "outer_planes_before_relaxing": "Te, Cu at 1.7 Å, Cu at 2.2 Å", "on_the_relaxed_bare_face": "each element's outermost atom lies at a depth of 0.0 Å for Te and 1.7 Å for Cu", "note": "The lattice lengths are the unstrained crystal's, and the bare levels the strained film's.", "bare_work_function_eV": 4.55}, "fit": "5 cells of CuTe(001) on 3 of Ru₄Si₃(001), with [010] along [010], in 62.2 Å² and 124 atoms; the film is strained by +0.6% and −2.9% in the plane and +0.9% along its normal", "values": {"work_of_separation_J_per_m2": 1.28, "shortest_distance_across_A": 2.61, "contact_potential_eV": -0.03}, "standard_errors": {}, "definitions": {"work_of_separation_J_per_m2": "The energy to part the interface into two relaxed slabs, with the film still strained.", "shortest_distance_across_A": "The shortest distance between an atom of the substrate and one of the film.", "contact_potential_eV": "The film's work function less the substrate's, on the bare faces that join."}, "search": ["the learned potential PET-MAD, with D3's dispersion, relaxed 30 placings of 3 pairs of endings, and has a work of separation of 1.46 J/m² for this one", "Ru₄Si₃ ends, before relaxing and in one cell of its face, in RuSi, Ru at 1.0 Å, Si at 1.5 Å, Ru at 2.3 Å", "CuTe ends, before relaxing and in one cell of its face, in Te, Cu at 1.7 Å, Cu at 2.2 Å"], "other_endings": ["in the same DFT with Ru₄Si₃ ending in RuSi, RuSi at 1.1 Å, RuSi at 2.4 Å, which ranks 0.41 J/m² behind: contact potential −0.10 eV and work of separation 0.84 J/m², with a bare work function of 4.64 eV for Ru₄Si₃ and Te–Ru nearest across (its joined cell's furthest atom, of Te, moved 0.33 Å)", "in the same DFT with Ru₄Si₃ ending in RuSi, RuSi at 1.3 Å, RuSi at 2.4 Å, which ranks 0.42 J/m² behind: contact potential −0.10 eV and work of separation 0.87 J/m², with a bare work function of 4.64 eV for Ru₄Si₃ and Te–Si nearest across (its joined cell's furthest atom, of Te, moved 0.58 Å)"], "bonding": "shortest distance across 2.61 Å (Te–Ru, the film's atom first); contacts within 1.17 times their covalent radii and 0.7 Å of both atoms' shortest: Te–Ru 12.9 per nm² at 2.61–2.82 Å", "structure": {"cell_A": [[4.007, 0.0, 0.0], [0.0, 15.517, 0.0], [0.0, 0.0, 43.2]], "symbols": "Si Ru Ru Si Si Ru Ru Si Ru Ru Si Ru Ru Si Si Ru Ru Si Si Ru Ru Si Ru Ru Si Ru Ru Si Si Ru Ru Si Si Ru Ru Si Ru Ru Si Ru Ru Si Si Ru Ru Si Si Ru Ru Si Ru Ru Si Ru Ru Si Si Ru Ru Si Si Ru Ru Si Ru Ru Si Ru Ru Si Si Ru Ru Si Si Ru Ru Si Ru Ru Si Ru Ru Si Te Cu Cu Te Te Cu Cu Te Te Cu Cu Te Te Cu Cu Te Te Cu Cu Te Te Cu Cu Te Te Cu Cu Te Te Cu Cu Te Te Cu Cu Te Te Cu Cu Te", "substrate_atoms": 84, "positions_from_the_learned_potential_A": [[1.0, 4.39, 6.79], [1.0, 1.69, 6.82], [3.01, 3.53, 7.87], [3.0, 0.82, 7.78], [1.0, 2.56, 9.03], [1.0, 5.17, 9.14], [3.01, 1.77, 10.08], [3.01, 4.48, 10.39], [1.0, 3.39, 11.28], [1.0, 0.8, 11.75], [3.01, 1.94, 12.54], [3.01, 4.35, 12.98], [1.0, 2.54, 13.96], [1.0, 5.15, 14.02], [3.01, 3.37, 15.21], [3.01, 0.9, 15.28], [1.0, 4.28, 16.3], [1.0, 1.8, 16.37], [3.01, 0.03, 17.54], [3.0, 2.64, 17.62], [1.0, 0.82, 18.6], [1.0, 3.2, 19.18], [3.0, 4.38, 19.91], [3.01, 1.78, 20.27], [1.0, 0.55, 21.01], [1.0, 3.44, 21.8], [3.01, 15.49, 22.36], [3.0, 2.42, 22.47], [1.0, 9.56, 6.79], [1.0, 6.87, 6.82], [3.01, 8.71, 7.87], [3.0, 5.99, 7.78], [1.0, 7.73, 9.03], [1.0, 10.34, 9.14], [3.01, 6.94, 10.08], [3.01, 9.66, 10.39], [1.0, 8.56, 11.28], [1.0, 5.97, 11.75], [3.01, 7.12, 12.54], [3.01, 9.52, 12.98], [1.0, 7.71, 13.96], [1.0, 10.32, 14.02], [3.01, 8.54, 15.21], [3.01, 6.07, 15.28], [1.0, 9.45, 16.3], [1.0, 6.98, 16.37], [3.01, 5.16, 17.57], [3.0, 7.77, 17.59], [1.0, 5.95, 18.6], [1.0, 8.38, 19.01], [3.01, 9.55, 19.74], [3.0, 6.97, 20.22], [1.01, 5.75, 21.06], [1.0, 8.69, 21.49], [3.01, 5.45, 22.52], [3.01, 7.84, 22.33], [1.0, 14.74, 6.79], [1.0, 12.04, 6.82], [3.01, 13.88, 7.87], [3.0, 11.16, 7.78], [1.0, 12.91, 9.03], [1.0, 15.52, 9.14], [3.01, 12.12, 10.08], [3.01, 14.83, 10.39], [1.0, 13.73, 11.28], [1.0, 11.14, 11.75], [3.01, 12.29, 12.54], [3.01, 14.7, 12.98], [1.0, 12.88, 13.96], [1.0, 15.49, 14.02], [3.01, 13.71, 15.21], [3.01, 11.24, 15.28], [1.0, 14.62, 16.3], [1.0, 12.15, 16.37], [3.01, 10.37, 17.52], [3.0, 12.97, 17.58], [1.0, 11.16, 18.57], [1.0, 13.54, 19.05], [3.01, 14.7, 19.78], [3.01, 12.13, 20.22], [1.01, 11.06, 21.05], [1.0, 13.69, 21.59], [3.01, 10.38, 22.39], [3.01, 12.82, 22.47], [1.43, 7.95, 36.41], [3.44, 7.95, 34.76], [1.44, 6.41, 34.17], [3.44, 6.39, 32.53], [3.08, 8.45, 27.64], [1.03, 8.06, 25.98], [3.05, 6.32, 26.22], [1.03, 6.1, 24.33], [1.43, 11.05, 36.41], [3.44, 11.05, 34.76], [1.44, 9.51, 34.17], [3.44, 9.5, 32.53], [1.37, 11.18, 29.71], [3.41, 11.0, 28.1], [1.6, 10.37, 26.6], [1.01, 9.9, 24.05], [1.43, 14.15, 36.41], [3.44, 14.16, 34.76], [1.44, 12.61, 34.17], [3.44, 12.6, 32.53], [1.55, 14.05, 29.69], [3.6, 14.47, 28.09], [1.24, 12.61, 27.54], [3.25, 12.57, 25.9], [1.43, 1.74, 36.41], [3.44, 1.74, 34.76], [1.44, 0.2, 34.17], [3.44, 0.19, 32.53], [2.17, 1.31, 27.93], [0.11, 0.88, 26.37], [1.87, 14.72, 26.4], [1.01, 15.23, 24.02], [1.43, 4.84, 36.41], [3.44, 4.85, 34.76], [1.44, 3.3, 34.17], [3.44, 3.29, 32.53], [3.06, 4.74, 28.26], [1.04, 4.78, 26.61], [3.03, 3.2, 26.24], [1.01, 2.83, 24.6]], "relaxed_positions_A": [[1.0, 4.39, 6.79], [1.0, 1.69, 6.82], [3.01, 3.53, 7.87], [3.0, 0.82, 7.78], [1.0, 2.56, 9.03], [1.0, 5.17, 9.14], [3.01, 1.77, 10.08], [3.01, 4.48, 10.39], [1.0, 3.39, 11.28], [1.0, 0.8, 11.75], [3.01, 1.94, 12.54], [3.01, 4.35, 12.98], [1.0, 2.54, 13.96], [1.0, 5.15, 14.02], [3.01, 3.37, 15.21], [3.01, 0.9, 15.28], [1.0, 4.28, 16.3], [1.0, 1.8, 16.37], [3.02, 0.01, 17.54], [3.01, 2.62, 17.62], [1.02, 0.8, 18.6], [1.03, 3.17, 19.16], [3.05, 4.38, 19.82], [3.04, 1.8, 20.3], [1.03, 0.61, 21.05], [1.05, 3.43, 21.57], [3.02, 15.54, 22.39], [3.06, 2.6, 22.55], [1.0, 9.56, 6.79], [1.0, 6.87, 6.82], [3.01, 8.71, 7.87], [3.0, 5.99, 7.78], [1.0, 7.73, 9.03], [1.0, 10.34, 9.14], [3.01, 6.94, 10.08], [3.01, 9.66, 10.39], [1.0, 8.56, 11.28], [1.0, 5.97, 11.75], [3.01, 7.12, 12.54], [3.01, 9.52, 12.98], [1.0, 7.71, 13.96], [1.0, 10.32, 14.02], [3.01, 8.54, 15.21], [3.01, 6.07, 15.28], [1.0, 9.45, 16.3], [1.0, 6.98, 16.37], [3.02, 5.17, 17.55], [3.01, 7.8, 17.6], [1.02, 5.98, 18.6], [1.01, 8.39, 19.05], [3.02, 9.54, 19.82], [3.02, 6.95, 20.25], [1.0, 5.77, 21.08], [1.02, 8.62, 21.6], [2.99, 5.27, 22.52], [3.02, 7.7, 22.4], [1.0, 14.74, 6.79], [1.0, 12.04, 6.82], [3.01, 13.88, 7.87], [3.0, 11.16, 7.78], [1.0, 12.91, 9.03], [1.0, 15.52, 9.14], [3.01, 12.12, 10.08], [3.01, 14.83, 10.39], [1.0, 13.73, 11.28], [1.0, 11.14, 11.75], [3.01, 12.29, 12.54], [3.01, 14.7, 12.98], [1.0, 12.88, 13.96], [1.0, 15.49, 14.02], [3.01, 13.71, 15.21], [3.01, 11.24, 15.28], [1.0, 14.62, 16.3], [1.0, 12.15, 16.37], [3.01, 10.35, 17.54], [3.01, 12.96, 17.6], [1.01, 11.14, 18.6], [1.01, 13.54, 19.1], [3.02, 14.72, 19.82], [3.02, 12.13, 20.24], [1.02, 11.03, 21.08], [1.01, 13.7, 21.61], [3.03, 10.38, 22.42], [3.01, 12.8, 22.48], [1.19, 7.62, 36.89], [3.19, 7.63, 35.24], [1.2, 6.08, 34.65], [3.2, 6.07, 33.01], [3.11, 8.3, 27.56], [1.01, 7.85, 25.78], [2.94, 6.17, 26.18], [0.99, 5.71, 24.35], [1.19, 10.73, 36.89], [3.19, 10.73, 35.24], [1.2, 9.19, 34.65], [3.2, 9.17, 33.01], [1.13, 10.8, 29.91], [3.15, 10.87, 28.24], [1.14, 9.93, 27.1], [1.03, 9.8, 24.04], [1.19, 13.83, 36.89], [3.19, 13.83, 35.24], [1.2, 12.29, 34.65], [3.2, 12.28, 33.01], [1.2, 13.64, 30.03], [3.24, 14.02, 28.37], [1.18, 12.36, 27.74], [3.22, 12.52, 26.1], [1.19, 1.42, 36.89], [3.19, 1.42, 35.24], [1.2, -0.12, 34.65], [3.2, -0.14, 33.01], [1.77, 0.88, 28.41], [-0.26, 0.51, 26.88], [1.61, 14.5, 26.5], [1.04, 15.13, 24.04], [1.19, 4.52, 36.89], [3.19, 4.52, 35.24], [1.2, 2.98, 34.65], [3.2, 2.97, 33.01], [2.77, 4.71, 28.29], [0.76, 4.51, 26.68], [2.55, 2.74, 26.75], [0.44, 2.39, 25.14]], "largest_force_eV_per_A": 0.032}, "notes_on_the_results": {"warnings": ["The joined cell has rearranged, moving an atom of Te in CuTe by 3.1 Å, and another search could end elsewhere.", "The crystals have begun to react or mix, and the values include that. These atoms have lost at least half of their shortest bonds to their own crystal, and are bonded to the other: 2 Te of CuTe (from Cu to Ru).", "In the joined cell, through much of the slab of CuTe, some distances between neighbours have changed by about 0.7 Å beyond any strain, so it may no longer have the structure that is named."]}, "run_times": ["structure search with the learned potential PET-MAD and D3 (124 atoms): 226 s on 16 vCPUs (AMD EPYC).", "r²SCAN+rVV10 relaxation of a slab in our DFT code, 7 runs (40 to 124 atoms): 57 to 981 s each on 16 vCPUs (AMD EPYC, Intel Xeon).", "r²SCAN+rVV10 single point of a slab in our DFT code, 7 runs (40 to 124 atoms): 26 to 363 s each on 16 vCPUs (AMD EPYC, Intel Xeon)."]}